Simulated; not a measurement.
{"formula": "Ba2CaV2Si4O14", "space_group": "P1", "property": "electric field gradients and quadrupole couplings", "method": {"name": "r²SCAN+U (U = 1 eV on V)", "program": "dft", "known_error": "In our tests on 74 crystals, none a known magnet or with a U, 83 quadrupole couplings lay typically 10% from the measured ones, but small ones can be far off, and in four salts with nearly degenerate d orbitals Fe's Mössbauer splittings were mostly 1.6 to 3 times too large."}, "notes": ["The gradients are for atoms at rest. Vzz is the tensor's principal value of largest size. A coupling is the size of eQVzz/h, for the isotope's tabulated quadrupole moment Q (Stone, IAEA, INDC(NDS)-0833, 2021). A site's number counts its element's sites in the structure's order.", "The gradients are those of the magnetic state, whose order, uneven filling of the orbitals or slight distortion can give a site a gradient or an asymmetry that the structure's symmetry forbids. Where it makes a site's atoms differ, the largest is given. An NQR line leaves out the hyperfine field of that order, which would split it.", "The remaining notes are on the crystal's structure and ground state.", "In our tests on oxides, the gap in r²SCAN with a U missed measured ones by 0.5 eV on average, and was about as often too wide as too narrow.", "r²SCAN+U can choose the wrong magnetic order, or give one to a crystal that really has none."], "caution": "Some of these results are doubtful; see the notes after them.", "values": {"sites": {"Ba1": {"Vzz_1e21_V_per_m2": 13.6, "asymmetry": 0.96, "isotope": "137Ba", "quadrupole_coupling_size_MHz": 77.5, "highest_NQR_line_MHz": 44.3}, "Ba2": {"Vzz_1e21_V_per_m2": 17.6, "asymmetry": 0.71, "isotope": "137Ba", "quadrupole_coupling_size_MHz": 101, "highest_NQR_line_MHz": 54.3}, "Ca": {"Vzz_1e21_V_per_m2": -4.17, "asymmetry": 0.84, "isotope": "43Ca", "quadrupole_coupling_size_MHz": 4.11, "highest_NQR_line_MHz": 0.814}, "V1": {"Vzz_1e21_V_per_m2": 8.79, "asymmetry": 0.86, "Vzz_axis": "towards a neighbouring O", "isotope": "51V", "quadrupole_coupling_size_MHz": 11.1, "highest_NQR_line_MHz": 2.18}, "V2": {"Vzz_1e21_V_per_m2": 9.68, "asymmetry": 0.8, "Vzz_axis": "towards a neighbouring O", "isotope": "51V", "quadrupole_coupling_size_MHz": 12.2, "highest_NQR_line_MHz": 2.43}, "Si1": {"Vzz_1e21_V_per_m2": -1.77, "asymmetry": 0.37}, "Si2": {"Vzz_1e21_V_per_m2": -4.42, "asymmetry": 0.52}, "Si3": {"Vzz_1e21_V_per_m2": -4.54, "asymmetry": 0.62}, "Si4": {"Vzz_1e21_V_per_m2": -1.88, "asymmetry": 0.83}, "O1": {"Vzz_1e21_V_per_m2": 5.3, "asymmetry": 0.92, "isotope": "17O", "quadrupole_coupling_size_MHz": 3.28, "highest_NQR_line_MHz": 0.879}, "O2": {"Vzz_1e21_V_per_m2": 1.22, "asymmetry": 0.9, "isotope": "17O", "quadrupole_coupling_size_MHz": 0.758, "highest_NQR_line_MHz": 0.204}, "O3": {"Vzz_1e21_V_per_m2": -1.39, "asymmetry": 0.68, "isotope": "17O", "quadrupole_coupling_size_MHz": 0.863, "highest_NQR_line_MHz": 0.241}, "O4": {"Vzz_1e21_V_per_m2": -5.22, "asymmetry": 0.97, "isotope": "17O", "quadrupole_coupling_size_MHz": 3.23, "highest_NQR_line_MHz": 0.859}, "O5": {"Vzz_1e21_V_per_m2": 3.64, "asymmetry": 0.76, "isotope": "17O", "quadrupole_coupling_size_MHz": 2.26, "highest_NQR_line_MHz": 0.621}, "O6": {"Vzz_1e21_V_per_m2": 4.93, "asymmetry": 0.45, "isotope": "17O", "quadrupole_coupling_size_MHz": 3.05, "highest_NQR_line_MHz": 0.883}, "O7": {"Vzz_1e21_V_per_m2": -4.65, "asymmetry": 0.92, "isotope": "17O", "quadrupole_coupling_size_MHz": 2.88, "highest_NQR_line_MHz": 0.772}, "O8": {"Vzz_1e21_V_per_m2": 7.45, "asymmetry": 0.34, "isotope": "17O", "quadrupole_coupling_size_MHz": 4.61, "highest_NQR_line_MHz": 1.35}, "O9": {"Vzz_1e21_V_per_m2": 9.61, "asymmetry": 0.21, "isotope": "17O", "quadrupole_coupling_size_MHz": 5.95, "highest_NQR_line_MHz": 1.77}, "O10": {"Vzz_1e21_V_per_m2": 8.65, "asymmetry": 0.06, "isotope": "17O", "quadrupole_coupling_size_MHz": 5.36, "highest_NQR_line_MHz": 1.61}, "O11": {"Vzz_1e21_V_per_m2": 4.83, "asymmetry": 0.98, "isotope": "17O", "quadrupole_coupling_size_MHz": 2.99, "highest_NQR_line_MHz": 0.794}, "O12": {"Vzz_1e21_V_per_m2": 7.89, "asymmetry": 0.5, "isotope": "17O", "quadrupole_coupling_size_MHz": 4.88, "highest_NQR_line_MHz": 1.4}, "O13": {"Vzz_1e21_V_per_m2": 4.63, "asymmetry": 0.48, "isotope": "17O", "quadrupole_coupling_size_MHz": 2.87, "highest_NQR_line_MHz": 0.826}, "O14": {"Vzz_1e21_V_per_m2": 4.2, "asymmetry": 0.04, "isotope": "17O", "quadrupole_coupling_size_MHz": 2.6, "highest_NQR_line_MHz": 0.78}}}, "structure": {"cell": {"a": 5.82, "b": 7.223, "c": 8.025, "alpha": 89.93, "beta": 105.9, "gamma": 102.42}, "sites": [["Ba", "1a", 0, 0, 0], ["Ba", "1a", 0.3619, 0.4824, 0.8616], ["Ca", "1a", 0.1858, 0.2658, 0.4064], ["V", "1a", 0.0326, 0.6358, 0.2603], ["V", "1a", 0.2806, 0.8626, 0.5765], ["Si", "1a", 0.5536, 0.7885, 0.2105], ["Si", "1a", 0.6406, 0.2251, 0.2372], ["Si", "1a", 0.7091, 0.2696, 0.6352], ["Si", "1a", 0.7448, 0.7219, 0.6166], ["O", "1a", 0.0336, 0.8132, 0.7016], ["O", "1a", 0.148, 0.9242, 0.3529], ["O", "1a", 0.1647, 0.578, 0.4841], ["O", "1a", 0.2676, 0.6873, 0.1257], ["O", "1a", 0.3864, 0.2895, 0.1834], ["O", "1a", 0.4413, 0.1592, 0.6498], ["O", "1a", 0.5912, 0.8057, 0.7275], ["O", "1a", 0.5966, 0.0074, 0.1516], ["O", "1a", 0.6426, 0.7794, 0.4187], ["O", "1a", 0.6728, 0.4912, 0.6211], ["O", "1a", 0.7202, 0.6886, 0.1242], ["O", "1a", 0.7478, 0.2077, 0.4485], ["O", "1a", 0.8724, 0.3451, 0.1809], ["O", "1a", 0.9452, 0.2565, 0.7848]], "relaxed_in": "r²SCAN+U (U = 1 eV on V)", "starting_structure": "a calculated one from the Alexandria database"}, "ground_state": {"method": "r²SCAN+U", "program": "dft", "energy_above_hull_meV_per_atom": 96, "magnetic_order": "ferrimagnetic"}, "notes_on_the_results": {"notes": ["By Löwdin's projections, V1's d orbitals hold 3.31 electrons, and dxy + dx²−y² − (dxz + dyz)/2 − dz² is +0.41, with z along the axis of Vzz; V2's d orbitals hold 3.29 electrons, and dxy + dx²−y² − (dxz + dyz)/2 − dz² is +0.42, with z along the axis of Vzz. These counts move charge from anions to cations, so they compare only between sites with like neighbours, and to about 0.03 electron. A positive imbalance makes Vzz more positive, but uneven p orbitals, which aren't counted, often outweigh it.", "Where the asymmetry is near 1, Vzz's sign and axis say little.", "The remaining notes are on the crystal's structure and ground state.", "Its opposed V moments are equal, as in an antiferromagnet, and it counts as ferrimagnetic only because no symmetry relates their sites.", "The electrons with a U may settle in several states, and this is the lowest that a search found in this cell."]}, "run_times": {"this_property": ["r²SCAN+U single point with electric field gradients (23 atoms, 144 k-points, spin-polarised): 2.2 min on 16 vCPUs (Intel Xeon).", "r²SCAN+U single point (23 atoms, 144 k-points, spin-polarised): 3.0 min on 16 vCPUs (Intel Xeon).", "Together these used 82 vCPU-minutes."]}}